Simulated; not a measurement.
{"formula": "LaAu2Si", "space_group": "Cmcm", "property": "Bader charges", "method": {"name": "r²SCAN, with Bader's analysis of the density", "program": "our DFT code", "known_error": "In our tests on over 100 crystals, our DFT code's and VASP's mean charges of an element differed by 0.01 e in the median, and by about 0.3 e at most, in perchlorates, where our DFT code's match a calculation with all the electrons."}, "notes": ["A Bader charge is not an oxidation state: in a salt it's usually smaller, and in an alloy it also counts how the atoms share the space.", "Our own script averages the atoms' charges, and gives any maximum of the density on a bond between two like atoms of a non-metal or metalloid to those atoms.", "Electrons between the atoms, as in an electride, count as an atom's unless the density has a maximum there.", "The values leave out spin–orbit coupling."], "values": {"mean_charges_e": {"La": 1.63, "Au": -0.85, "Si": 0.07}, "mean_basin_volumes_Å3": {"La": 20.7, "Au": 23.4, "Si": 16.1}}, "structure": {"cell": {"a": 4.346, "b": 10.834, "c": 7.108}, "sites": [["La", "4c", 0, 0.066, 0.25], ["Au", "8f", 0, 0.3605, 0.052], ["Si", "4c", 0, 0.7792, 0.25]], "relaxed_in": "r²SCAN", "starting_structure": "a calculated one from the Alexandria database"}, "ground_state": {"method": "r²SCAN", "program": "our DFT code", "energy_above_hull_meV_per_atom": 119, "magnetic_order": "none"}, "run_times": {"this_property": ["Our DFT code, r²SCAN single point with Bader charges (8 atoms, 540 k-points): 29 s on 4 vCPUs (Intel Xeon)."]}}